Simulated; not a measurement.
{"formula": "CsTi2OTe2", "space_group": "P4/mmm", "property": "relaxed structure and formation energy", "method": {"name": "r²SCAN+rVV10", "program": "dft", "known_error": "On compounds with a large volume per atom in our tests, it missed measured formation enthalpies by 0.06 eV per atom and volumes by 1.7% on average. Its competing phases and elements may have used any of our builds. Put on one zero, their energies agreed within 0.13 meV per atom in nine of ten, but about one magnetic run in fifty ended in another state."}, "notes": ["A learned potential took the relaxation's first steps, and DFT finished it. No distortion of lower symmetry was looked for, except any that an order of spins or orbitals brings, so the crystal may be unstable against one.", "The values with spin–orbit coupling rest on a further run, with no atom moved and the spins started along c. All the others leave it out.", "The hull is built from a list of measured and predicted phases of these elements, in the same method. Most of those were relaxed by a learned potential and then loosely by DFT, which in a few left the potential's cell as it was.", "In our tests the cohesive energies of 22 transition metals missed by 0.4 eV per atom on average, and a compound carries its elements' errors in proportion.", "The states at the Fermi level are averaged over about 0.1 eV.", "Our list of phases has no other structure of this formula, so none was compared.", "r²SCAN+rVV10 can give a metal moments that are too large, or that the real one lacks, and can choose the wrong order."], "values": {"formation_energy_eV_per_atom": -1.721, "energy_above_hull_meV_per_atom": 0, "cohesive_energy_eV_per_atom": 4.8, "band_gap_eV": 0.0, "states_at_fermi_level_per_eV_per_atom": 0.3, "unenhanced_sommerfeld_coefficient_mJ_per_K2_per_mol_of_atoms": 0.7, "density_g_per_cm3": 5.5, "volume_Å3_per_atom": 25.15, "magnetic_order": "antiferromagnetic", "kind_of_order_is_decided_in_this_method": true, "net_moment_μB_per_formula_unit": 0.0, "formation_energy_with_spin_orbit_eV_per_atom": -1.715, "band_gap_with_spin_orbit_eV": 0.0, "states_at_fermi_level_with_spin_orbit_per_eV_per_atom": 0.3, "dimensions_of_bonding": 3, "is_polar": false, "nearest_neighbours_Å": {"Ti–O": 2.07, "Ti–Te": 2.86, "Cs–Te": 3.8}, "neighbours": {"Cs": "8 Te at 3.80 Å [CsTe₈ cube]", "Ti": "2 O at 2.07 Å (180° apart), 4 Te at 2.86 Å and 4 Ti at 2.93 Å [TiO₂Te₄ octahedron, angles 87 to 93°]", "O": "4 Ti at 2.07 Å", "Te": "4 Ti at 2.86 Å and 4 Cs at 3.80 Å"}, "lowest_mixture_of_other_formulas": [{"formula": "CsTiTe2", "space_group": "C2/c", "share_of_atoms": 0.667, "formation_energy_eV_per_atom": -1.089, "structure_is_from": "OQMD"}, {"formula": "TiO", "space_group": "P-62m", "share_of_atoms": 0.333, "formation_energy_eV_per_atom": -2.871, "structure_is_from": "the Materials Project"}], "energy_above_that_mixture_meV_per_atom": -38}, "structure": {"cell": {"a": 4.149, "c": 8.765}, "sites": [["Cs", "1a", 0, 0, 0], ["Ti", "2e", 0, 0.5, 0.5], ["O", "1b", 0, 0, 0.5], ["Te", "2h", 0.5, 0.5, 0.2755]], "relaxed_in": "r²SCAN+rVV10", "before_relaxation": {"source": "a calculated one, made by putting other elements into a structure from the Materials Project or the Crystallography Open Database and relaxing it with the learned potential PET-OMat", "space_group": "P4/mmm", "cell": {"a": 4.12, "c": 9.111}, "sites": [["Cs", "1a", 0, 0, 0], ["Ti", "2e", 0, 0.5, 0.5], ["O", "1b", 0, 0, 0.5], ["Te", "2h", 0.5, 0.5, 0.2779]]}}, "notes_on_the_results": {"notes": ["Through its 2 O and 4 Te, Ti shares faces with 4 Ti, edges with 2 Ti, and corners with 2 Ti (Ti–O–Ti 180°). That count leaves out Cs.", "The formation energy is relative to bcc Cs, ω-Ti (lower in r²SCAN+rVV10 than its usual form), O₂ molecules and trigonal Te.", "The relaxed crystal is itself among the listed phases, one from our own calculations.", "It has no gap, as the valence and conduction bands overlap, by at least 0.27 eV.", "With spin–orbit coupling it has no gap, as the valence and conduction bands overlap by at least 0.25 eV. Without it there is none, as they overlap by at least 0.27 eV. The two overlaps come from different k-points, so a change in them needn't all be the coupling's."]}, "run_times": {"relaxation_and_ground_state": ["r²SCAN+rVV10 single point, 13 runs: from 4 s (6 atoms, 196 k-points, light settings) to 69 s (12 atoms, 288 k-points, spin-polarised) on 4 vCPUs, summing to 4.5 min.", "r²SCAN+rVV10 single point, 7 runs (spin-polarised): from 4 s (12 atoms, 98 k-points, light settings) to 16 s (24 atoms, 144 k-points) on 16 vCPUs (AMD EPYC), summing to 78 s.", "r²SCAN+rVV10 single point (6 atoms, 576 k-points, spin-polarised): 3 s on one H100 GPU.", "r²SCAN+rVV10 relaxation, 4 runs (spin-polarised): from 18 s (6 atoms, 256 k-points, 5 steps) to 62 s (12 atoms, 147 k-points, 5 steps) on 4 vCPUs, summing to 2.8 min.", "r²SCAN+rVV10 relaxation (24 atoms, 5×5×5 k-mesh, spin-polarised, 5 steps): 29 s on 16 vCPUs (AMD EPYC).", "r²SCAN+rVV10 single point (6 atoms, 196 k-points, spin-polarised, light settings): 19 s on 4 vCPUs (Intel Xeon 6975P-C).", "r²SCAN+rVV10 single point with band energies, 3 runs (24 atoms, 144 k-points, spin-polarised): from 32 s (bands at 14 k-points) to 2.6 min (bands at 58 k-points) on 16 vCPUs, summing to 3.9 min.", "r²SCAN+rVV10 single point with density of states (24 atoms, 32 k-points, 256-point k-mesh for the density of states, spin-polarised): 2.7 min on 4 vCPUs (Intel Xeon Platinum 8259CL).", "r²SCAN+rVV10+SOC single point with density of states (24 atoms, 32 k-points, 256-point k-mesh for the density of states): 7.0 min on 16 vCPUs (AMD EPYC).", "r²SCAN+rVV10+SOC single point with band energies (24 atoms, 32 k-points, bands at 11 k-points): 4.2 min on 16 vCPUs (AMD EPYC).", "Together these used 5.2 vCPU-hours and 3 s of an H100."]}}